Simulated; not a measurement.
{"formula": "Ag5Pb2O6", "space_group": "P-31m", "property": "orbital make-up of the electronic states", "method": {"name": "r²SCAN, with Löwdin's projections of the states", "program": "our DFT code", "known_error": "In our tests on 61 crystals, our DFT code and VASP agreed within 0.05 eV on a centre and 1 point on a share nine times in ten, but another choice of orbitals often changes a share by 10 to 60% of itself, and typically moves a centre by 0.1 eV, or by 0.3 for an early metal's d and 0.7 for a metal's p."}, "notes": ["Our DFT code projects the states on free atoms' orbitals, made orthogonal by Löwdin's method, and our own script averages over energy, so counts and shares are approximate.", "A shell's centre is the mean energy of the middle 80% of its filled states, over all its element's atoms, and its marks are the means around their 10% and 90% points. Its count includes its share of the bonds, so a formally empty shell has one too.", "What a shell has below the lowest energy that is counted, as in the 2s bands of N, O and F, is left out, so its count can be short.", "Energies are from the Fermi level, and states are counted down to −12 eV, or −17 for Pb 6s. A shell may have gaps between its marks, so its centre is a mean and needn't be a level. Weight in a distant band can pull a mark far out, and the centre too.", "Densities of states are of both spins, and are converged to about 5%, except beside narrow peaks and in dips. Those at the Fermi level are averaged over about 0.1 eV, so beside a steep edge they take in its tail.", "The rest of the states lies in shells that aren't named, such as most elements' outer s, or in no orbital, as between the atoms. Most metals' empty p shells aren't projected on, so their neighbours' counts and shares take in part of that weight.", "These states are calculated without spin–orbit coupling, which would split Pb 6p."], "structure": {"cell": {"a": 5.947, "c": 6.469}, "sites": [["Ag", "2e", 0, 0, 0.2253], ["Ag", "3f", 0.5, 0, 0], ["Pb", "2d", "1/3", "2/3", 0.5], ["O", "6k", 0.3783, 0, 0.3086]], "relaxed_in": "r²SCAN", "starting_structure": "a measured one from the Crystallography Open Database"}, "values": {"filled_shells": {"Ag 4d": {"electrons_per_atom": 9.8, "centre_eV": -3.95, "lower_mark_eV": -5.6, "upper_mark_eV": -2.2}, "Pb 6s": {"electrons_per_atom": 1.1, "centre_eV": -8.26, "lower_mark_eV": -9.3, "upper_mark_eV": -2.6}, "Pb 6p": {"electrons_per_atom": 0.9, "centre_eV": -5.27, "lower_mark_eV": -6.6, "upper_mark_eV": -2.7}, "O 2p": {"electrons_per_atom": 4.9, "centre_eV": -4.29, "lower_mark_eV": -6.9, "upper_mark_eV": -1.9}}, "states_at_the_fermi_level_per_eV_per_atom": 0.095, "mean_states_per_eV_per_atom_in_ranges_from_the_fermi_level": {"−1.5 to 0 eV": 0.14, "−0.3 to 0 eV": 0.086, "0 to 0.3 eV": 0.11, "0 to 1.5 eV": 0.21}, "shares_at_the_fermi_level_percent": {"O 2p": 45, "Pb 6s": 19, "Ag 4d": 9, "Pb 6p": 2, "the rest": 25}, "states_at_the_fermi_level_per_eV_per_atom_of_its_element": {"Ag 4d": 0.023, "Pb 6s": 0.12, "Pb 6p": 0.012, "O 2p": 0.093}}, "ground_state": {"method": "r²SCAN", "program": "our DFT code", "energy_above_hull_meV_per_atom": 0, "magnetic_order": "none"}, "notes_on_the_results": {"notes": ["Within 1.5 eV of the Fermi level the density of states, per eV and atom and averaged over about 0.1 eV, is highest (0.49) at −1.35 eV. Within 1.5 eV of the Fermi level it is lowest (0.037) at −1.00 eV."]}, "run_times": {"this_property": ["Our DFT code, r²SCAN single point with density of states (13 atoms, 294 k-points, 1,690-point k-mesh for the density of states): 19 s on 16 vCPUs (AMD EPYC)."]}}